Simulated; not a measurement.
{"what": "The passage of one Au atom through graphene with a six-atom hole (one ring).", "series": ["Metals through graphene with a six-atom hole (one ring) (the metal changes)", "Au through openings in graphene (the opening changes)", "Au through sheets with a six-atom hole (one ring) (the sheet changes)"], "method": "Plane-wave PAW DFT in our DFT code, with a smooth cutoff about 420 eV, Gaussian smearing of 0.05 eV, a dipole correction and a search for lower electronic states at each minimum and top. Structures, and every value that names no other method, are from r²SCAN+rVV10 on a shifted 2×2 k-mesh, at its own lattice constant. The values of HSE06+rVV10, rev-vdW-DF2, RPBE are single points at those structures, and not their own minima or saddles. HSE06's rVV10 has our DFT code's own fitted damping. RPBE has no dispersion. Each value under energies includes the change that r²SCAN+rVV10 gave on a shifted 4×4 k-mesh. The periodic cell is neutral, with one guest, and the sheet free-standing, with no substrate, metal film or field. Energies are static, with no zero-point or thermal terms, and with collinear spin and no spin–orbit coupling.", "search": "The learned potential PET-MAD-S 1.6 proposed the structures: it dropped the atom on up to ten spots of each face (or of one, where they're alike) and put it at 16 random places in the sheet, all within 3.4 Å of the defect's middle. The minima and tops given here were then relaxed in r²SCAN+rVV10, with every atom free and the cell fixed, the tops by a climbing elastic band. The atom was also dropped into the widest channel in r²SCAN+rVV10 itself. The path is the lowest over all those hops, which may be joined through copies by symmetry. Hops that looked far lower than the highest weren't climbed. No path was tried on which the atom stays behind in place of one of the sheet's, so a lower route may exist.", "lab_check": "The barriers are unchecked, as we found no measured one for a metal's passage through a known opening. Against related measurements, mostly on supported sheets or bulk crystals, r²SCAN+rVV10 missed two of our marks. Taking a top under the free atom's energy plus 0.3 eV as passable, it gave 4 of 5 reported outcomes (3 of them inferred with DFT's help), but not the only one that was blocked, Au at bilayer silica. For K on graphene it gave a binding 46% (0.46 eV) stronger, and a height just over 7% lower, than those on graphite, against marks of 25% and 7%. It met our marks on 6 bond lengths in graphene's holes (1.2% off on average; 4 are EXAFS fits of N-doped carbon powders) and on adatoms' sites and magnetism (5 of 6 right, but not Co's site).", "known_errors": "The search can miss a lower path or minimum. A second one, with other random starts and twice the effort, moved 5 of 58 random cases' barriers by over 0.1 eV: one down by 0.4 eV (53%), and four up by 8 to 14%. Another learned potential led DFT to a barrier over 0.1 eV lower in 2 of 27 (by 4 to 5%), and to such a deeper minimum in 1 of 28 (by 7% of its binding). Cells about twice as large moved 10 barriers by 0.05 eV on average (1.5% of their mean, but 45% of the smallest), and their binding energies by up to 7%, though the cases that depend most on the k-mesh weren't among them. In 4 cases VASP, on the same structures, differed by up to 0.02 eV in the barrier (at most 8%) and up to 0.13 eV in the binding energy (29% of that one).", "definitions": "A minimum counts if the guest has pulled none of the sheet's atoms from its place and lies within 4.2 Å of the defect's axis, or else only where no other was found. A landing is the lowest such one that an atom dropped from that side relaxed into, which can lie within the sheet, or at which the proposed paths stopped at over 0.5 Å from the middle on that side, if the way from there has the same top. A barrier is the path's top over that landing, so it leaves out the energy to get away again afterwards. The binding energy is the free atom's and the empty sheet's, less that of the deepest minimum that counts, which needn't lie on the path. A height is over the sheet's middle plane, as that lies about the atom. The solid metal is fcc Au.", "empty_sheet": {"cell": "C66", "unstrained_lattice_constant_A": 2.455, "faces_are_alike": true, "widest_straight_channel_radius_to_the_nuclei_A": 2.92, "buckling_A": 0.0, "cell_moment_muB": {"r²SCAN+rVV10": 0.0, "HSE06+rVV10": 0.0, "rev-vdW-DF2": 0.0, "RPBE": 0.0}, "work_function_of_the_upper_face_eV": 4.36, "about": "This is the lowest form that was found from starts near the plain cut. One whose atoms have hopped to other sites could be lower.", "largest_move_as_the_opening_relaxed_A": 0.09}, "free_atom_moment_muB": {"r²SCAN+rVV10": 1.0, "HSE06+rVV10": 1.0, "rev-vdW-DF2": 1.0, "RPBE": 1.0}, "outcome": "From above the atom relaxes as far as it does from below, so no barrier was found on the way in. What holds it back is the depth of its minimum. In r²SCAN+rVV10 the opening holds the atom 5.3 eV more tightly than the perfect sheet does, so getting away costs more than passing.", "energies": {"barrier_from_above_eV": {"r²SCAN+rVV10": 0.0}, "binding_energy_eV": {"r²SCAN+rVV10": 5.77, "HSE06+rVV10": 5.64, "rev-vdW-DF2": 6.13, "RPBE": 5.31}, "deepest_minimum_over_the_solid_metal_eV": {"r²SCAN+rVV10": -1.96}, "deepest_minimum_over_an_adatom_on_the_perfect_sheet_eV": {"r²SCAN+rVV10": -5.27, "HSE06+rVV10": -5.33, "rev-vdW-DF2": -5.76, "RPBE": -5.52}}, "agreement": {"binding_energy": "The 4 functionals span 0.82 eV (14% of r²SCAN+rVV10's value), and agree on the sign."}, "landing_from_above": {"height_A": -0.0, "nearest_neighbours_A": {"C": [1.96]}, "guest_hirshfeld_moment_muB": 0.04, "guest_bader_charge_e": 0.41, "largest_move_of_a_sheet_atom_A": 0.2, "cell_moment_muB": {"r²SCAN+rVV10": 1.0, "HSE06+rVV10": 1.0, "rev-vdW-DF2": 1.0, "RPBE": 1.0}, "work_function_of_the_upper_face_eV": 4.55}, "structures": {"about": "Cartesian positions in Å, from r²SCAN+rVV10, of the guest and of 24 of the sheet's atoms about its way.", "cell": [[14.728, 0.0, 0.0], [-7.364, 12.755, 0.0], [0.0, 0.0, 14.0]], "empty": ["C -1.22 3.55 0.00", "C 0.00 2.92 0.00", "C 2.46 -2.83 0.00", "C 3.69 -3.55 0.00", "C 2.53 -1.46 0.00", "C 2.53 1.46 0.00", "C 3.68 0.71 0.00", "C 1.22 3.55 0.00", "C 2.46 2.83 0.00", "C 3.68 -0.71 0.00", "C 4.92 -1.42 0.00", "C -3.69 -3.55 0.00", "C -4.92 -1.42 0.00", "C -3.68 0.71 0.00", "C -1.23 -4.97 0.00", "C -2.46 -2.83 0.00", "C -1.22 -3.55 0.00", "C -3.68 -0.71 0.00", "C -2.53 -1.46 0.00", "C -2.53 1.46 0.00", "C -2.46 2.83 0.00", "C 1.23 -4.97 0.00", "C 0.00 -2.92 0.00", "C 1.22 -3.55 0.00"], "landing_from_above": ["Au 0.00 -0.98 -0.01", "C -1.22 3.56 0.00", "C 0.00 2.94 0.00", "C 2.43 -2.83 0.00", "C 3.66 -3.53 0.00", "C 2.34 -1.43 0.00", "C 2.51 1.48 0.00", "C 3.64 0.70 0.00", "C 1.22 3.56 0.00", "C 2.45 2.85 0.00", "C 3.58 -0.73 0.00", "C 4.85 -1.42 0.00", "C -3.67 -3.53 0.00", "C -4.85 -1.42 0.00", "C -3.64 0.70 0.00", "C -1.22 -4.99 0.00", "C -2.43 -2.83 0.00", "C -1.22 -3.58 0.00", "C -3.58 -0.73 0.00", "C -2.34 -1.43 0.00", "C -2.51 1.48 0.00", "C -2.45 2.85 0.00", "C 1.22 -4.99 0.00", "C 0.00 -2.94 0.00", "C 1.22 -3.58 0.00"]}, "run_times": ["relaxation with r²SCAN+rVV10 in our DFT code (2 atoms): 4 s on 8 vCPUs (AMD EPYC).", "starting structures, relaxed by the learned potential PET-MAD-S 1.6 (66 atoms): 50 s on 4 vCPUs (AMD EPYC).", "r²SCAN+rVV10 relaxations in our DFT code, with searches for lower electronic states, 23 runs (66 to 67 atoms): 125 to 406 s each on 16 vCPUs (AMD EPYC).", "a search for resting places and paths, by the learned potential PET-MAD-S 1.6 (67 atoms): 75 s on 8 vCPUs (Intel Xeon).", "single points in our DFT code, with searches for lower electronic states, by r²SCAN+rVV10, rev-vdW-DF2, RPBE, 3 runs (1 to 67 atoms): 47 to 1,473 s each on 16 vCPUs (AMD EPYC, Intel Xeon).", "HSE06+rVV10 single point in our DFT code, started from r²SCAN+rVV10's, with searches for lower electronic states, 3 runs (1 to 67 atoms): 10 to 34 s each on one H200.", "r²SCAN+rVV10 relaxation of the solid metal in our DFT code (1 atoms): 17 s on 8 vCPUs (AMD EPYC)."]}